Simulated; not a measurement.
{"formula": "CaPdSi", "space_group": "P2_1/c", "property": "orbital make-up of the electronic states", "method": {"name": "r²SCAN, with Löwdin's projections of the states", "program": "our DFT code", "known_error": "In our tests on 61 crystals, our DFT code and VASP agreed within 0.05 eV on a centre and 1 point on a share nine times in ten, but another choice of orbitals often changes a share by 10 to 60% of itself, and typically moves a centre by 0.1 eV, or by 0.3 for an early metal's d and 0.7 for a metal's p."}, "notes": ["Our DFT code projects the states on free atoms' orbitals, made orthogonal by Löwdin's method, and our own script averages over energy, so counts and shares are approximate.", "A shell's centre is the mean energy of the middle 80% of its filled states, over all its element's atoms, and its marks are the means around their 10% and 90% points. Its count includes its share of the bonds, so a formally empty shell has one too.", "Energies are from the Fermi level, and states are counted down to −12 eV, or −17 for Si 3p. A shell may have gaps between its marks, so its centre is a mean and needn't be a level. Weight in a distant band can pull a mark far out, and the centre too.", "Densities of states are of both spins, and are converged to about 5%, except beside narrow peaks and in dips. Those at the Fermi level are averaged over about 0.1 eV, so beside a steep edge they take in its tail.", "The rest of the states lies in shells that aren't named, such as most elements' outer s, or in no orbital, as between the atoms. Most metals' empty p shells aren't projected on, so their neighbours' counts and shares take in part of that weight.", "The empty d shell of Ca is projected on for the shares, and not for the counts.", "The d shell of Ca is wide enough to take in part of the neighbours' states, so its weight at the Fermi level can be too high."], "caution": "The crystal's structure or ground state is in some doubt; see the notes after the results.", "structure": {"cell": {"a": 5.883, "b": 5.756, "c": 7.765, "beta": 116.55}, "sites": [["Ca", "4e", 0.2039, 0.1286, 0.3847], ["Pd", "4e", 0.3861, 0.6122, 0.312], ["Si", "4e", 0.2186, 0.619, 0.5465]], "relaxed_in": "r²SCAN", "starting_structure": "a calculated one from the Materials Project"}, "values": {"filled_shells": {"Pd 4d": {"electrons_per_atom": 9.4, "centre_eV": -3.76, "lower_mark_eV": -5.1, "upper_mark_eV": -2.5}, "Si 3p": {"electrons_per_atom": 3.4, "centre_eV": -2.99, "lower_mark_eV": -5.5, "upper_mark_eV": -0.7}}, "states_at_the_fermi_level_per_eV_per_atom": 0.37, "mean_states_per_eV_per_atom_in_ranges_from_the_fermi_level": {"−1.5 to 0 eV": 0.38, "−0.3 to 0 eV": 0.32, "0 to 0.3 eV": 0.42, "0 to 1.5 eV": 0.43}, "shares_at_the_fermi_level_percent": {"Si 3p": 40, "Ca 3d": 24, "Pd 4d": 19, "the rest": 17}, "states_at_the_fermi_level_per_eV_per_atom_of_its_element": {"Ca 3d": 0.26, "Pd 4d": 0.21, "Si 3p": 0.45}}, "ground_state": {"method": "r²SCAN", "program": "our DFT code", "energy_above_hull_meV_per_atom": 7, "magnetic_order": "none"}, "notes_on_the_results": {"notes": ["Within 1.5 eV of the Fermi level the density of states, per eV and atom and averaged over about 0.1 eV, is highest (0.71) at the upper end of that range. Within 1.5 eV of the Fermi level it is lowest (0.25) at −1.05 eV.", "The remaining notes are on the crystal's structure and ground state.", "Learned potentials relaxed some other structures of this formula and put them higher, and DFT didn't calculate them, so one may still be lower."]}, "run_times": {"this_property": ["Our DFT code, r²SCAN single point with density of states, 2 runs (12 atoms, 210 k-points, 1,440-point k-mesh for the density of states): 26 to 48 s each on 16 vCPUs (AMD EPYC).", "Of these, the runs added for the analysis of the shells used 13 vCPU-minutes.", "Of these, the runs added for the analysis of the Fermi level used 6.9 vCPU-minutes."]}}